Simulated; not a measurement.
{"formula": "Cs2CeCl6", "space_group": "P-3m1", "property": "Raman spectrum", "method": {"name": "harmonic modes at Γ, from force constants by displacements in r²SCAN+rVV10, and Born charges and Raman tensors by perturbation theory in r²SCAN, with Placzek's formula for a powder's areas at 532 nm and 300 K, off resonance", "program": "The DFT code, with our own scripts for the modes, their symmetries and their areas", "known_error": "In our tests on 40 insulators, half of 110 measured Raman lines were met within 1.4%, and nine in ten within 7%; the line of largest area was the one that is measured strongest in 8 of 10 crystals (whose spectra we took from memory), and no efficiency was set against a measured one."}, "notes": ["Strongest means of largest area. Widths aren't calculated, and a narrow line may stand taller.", "Only a few kinds of bond are examined in naming a mode's motion, so it may also stretch others.", "The remaining notes are on the crystal's structure and ground state.", "The gap of a halide in r²SCAN+rVV10 is typically 25 to 35% too narrow, by our tests."], "caution": "Some of these results are doubtful; see the notes after them.", "values": {"lines_allowed_by_symmetry": 7, "strongest_line_cm-1": 291, "strongest_line_percent_of_area": 42, "strongest_line_efficiency_1e-9_per_cm_per_sr": 580, "total_efficiency_1e-9_per_cm_per_sr": 1400, "lines": [{"frequency_cm-1": 51, "symmetry": "Eg", "area_percent_of_strongest": 8, "kinetic_energy_and_motion": "Cs 88%"}, {"frequency_cm-1": 52, "symmetry": "A1g", "area_percent_of_strongest": 2, "kinetic_energy_and_motion": "Cs 99%"}, {"frequency_cm-1": 63, "symmetry": "Eg", "area_percent_of_strongest": 7, "kinetic_energy_and_motion": "Cl 89%; turns CeCl₆ groups"}, {"frequency_cm-1": 120, "symmetry": "Eg", "area_percent_of_strongest": 72, "kinetic_energy_and_motion": "Cl 99%; bends CeCl₆ groups"}, {"frequency_cm-1": 131, "symmetry": "A1g", "area_percent_of_strongest": 46, "kinetic_energy_and_motion": "Cl 99%; bends CeCl₆ groups"}, {"frequency_cm-1": 229, "symmetry": "Eg", "area_percent_of_strongest": 5, "kinetic_energy_and_motion": "Cl 100%; stretches Ce–Cl antisymmetrically"}, {"frequency_cm-1": 291, "symmetry": "A1g", "area_percent_of_strongest": 100, "kinetic_energy_and_motion": "Cl 100%; stretches Ce–Cl symmetrically"}], "optical_modes_by_where_symmetry_allows_them": {"Raman": "3A1g + 4Eg", "infrared": "3A2u + 4Eu", "neither Raman nor infrared": "A1u + A2g"}, "mean_electronic_permittivity": 3.14}, "structure": {"cell": {"a": 7.43, "c": 5.969}, "sites": [["Cs", "2d", "1/3", "2/3", 0.2633], ["Ce", "1a", 0, 0, 0], ["Cl", "6i", 0.1696, 0.8304, 0.757]], "relaxed_in": "r²SCAN+rVV10", "starting_structure": "a calculated one from the Materials Project"}, "ground_state": {"method": "r²SCAN+rVV10", "program": "dft", "energy_above_hull_meV_per_atom": 0, "magnetic_order": "none"}, "notes_on_the_results": {"notes": ["The line at 120 cm⁻¹ is 72% as strong as the strongest, so the calculation's error could make them change places.", "In the vibration at 291 cm⁻¹, with the largest move of an atom taken as 0.1 Å, the first-order changes of length include +0.10 Å for Ce–Cl (2.62 Å long) and −0.10 to 0.00 Å for Cs–Cl (3.62 to 3.72 Å long, and changing most at 3.62).", "With a least direct gap of only 1.87 eV in r²SCAN+rVV10, the Raman strengths are rough, and in our test a gap of 1.2 eV gave ZnO the wrong strongest line. They grow fast as a gap narrows, so any error in the gap shows in them, and a laser of 2.33 eV that is near the real gap, or above it, gives other strengths, by resonance.", "A separate calculation of its harmonic spectrum, by frozen waves, found no imaginary mode at its own wavevectors."]}, "run_times": {"this_property": ["r²SCAN+rVV10 finite-difference Γ-point phonons with their ground state (9 atoms, 80 k-points): 4.1 min on 16 vCPUs (AMD EPYC).", "r²SCAN DFPT permittivity and Born charges with their ground state (9 atoms, 80 k-points, 96-point k-mesh for the field's response in a reduced basis, 10×10×10 k-mesh for the sum of the electric susceptibility): 2.0 min on 16 vCPUs (AMD EPYC).", "r²SCAN DFPT Raman tensors and χ⁽²⁾ with their ground state (9 atoms, 36 k-points, 4×4×4 k-mesh for the field's response in a reduced basis): 5.5 min on 16 vCPUs (Intel Xeon).", "Together these used 3.1 vCPU-hours."]}}